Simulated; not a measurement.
{"formula": "LiURuO6", "space_group": "P-31c", "property": "magnetic ground state among collinear orders", "method": {"name": "r²SCAN", "program": "dft", "known_error": "On insulators without a U in our tests, it told rightly whether a magnet has a net moment or is an antiferromagnet in 124 of 135, missed measured ordered moments by 0.4 μB on average, and gave an order to 9 of 22 that really have none. Its competing phases and elements may have used any of our builds. Put on one zero, their energies agreed within 0.13 meV per atom in nine of ten, but about one magnetic run in fifty ended in another state."}, "notes": ["The moments are spins alone, and a site's is that within a sphere whose radius is about 0.4 of its atom's shortest bond. That holds only a third to three quarters of a 4d or 5d ion's spin.", "The values with spin–orbit coupling rest on a further run, with no atom moved and the spins started along c. All the others leave it out.", "The magnetic orders were compared without spin–orbit coupling, which is strong on Ru, and can change which is lowest."], "caution": "Some of these results are doubtful; see the notes after them.", "structure": {"cell": {"a": 5.038, "c": 9.309}, "sites": [["Li", "2c", "1/3", "2/3", 0.25], ["U", "2b", 0, 0, 0], ["Ru", "2d", "2/3", "1/3", 0.25], ["O", "12i", 0.0228, 0.3477, 0.6307]], "relaxed_in": "r²SCAN", "starting_structure": "a calculated one from the Alexandria database"}, "values": {"magnetic_order": "antiferromagnetic", "kind_of_order_is_decided_in_this_method": true, "net_moment_μB_per_formula_unit": 0.0, "site_moments_μB": {"Ru": [1.48, -1.48], "O": [0.1, -0.1]}, "with_spin_orbit": {"sizes_of_spin_moments_μB": {"Ru": 1.48}}, "without_it_on_the_same_k_points": {"sizes_of_spin_moments_μB": {"Ru": 1.48}}, "list_of_orders": [{"order": "the ground state's order (spins opposed in none of the Ru–Ru pairs at 5.04 Å and all at 5.50 Å)", "energy_meV_per_magnetic_atom": -23}, {"order": "spins opposed in 2/3 of the Ru–Ru pairs at 5.04 Å and 2/3 at 5.50 Å", "energy_meV_per_magnetic_atom": -19.8}, {"order": "spins opposed in 2/3 of the Ru–Ru pairs at 5.04 Å and half at 5.50 Å", "energy_meV_per_magnetic_atom": -14.6}, {"order": "spins opposed in none of the Ru–Ru pairs at 5.04 Å and half at 5.50 Å", "energy_meV_per_magnetic_atom": -12.0}, {"order": "parallel spins", "energy_meV_per_magnetic_atom": 0}]}, "ground_state": {"method": "r²SCAN", "program": "dft", "energy_above_hull_meV_per_atom": 29}, "notes_on_the_results": {"notes": ["By their coarse meshes of k-points, the list's energies can be several meV off.", "Spins are parallel out to 5.04 Å, and opposed in all of the Ru–Ru pairs at 5.49 Å and in all at 7.45 Å. The spins form alternating (001) layers, 4.7 Å apart.", "This is the lowest state found from seven collinear starts. The list's distances and energies, per Ru, are from rougher runs with fewer k-points, on the structure relaxed from parallel spins. With the two compared states relaxed and with the full k-points, this state lies 24 meV per Ru below parallel spins. The list leaves out further states, from −8.7 up.", "Without a U, the gap in r²SCAN of a compound with moments on an open d shell can be several times too narrow."]}}